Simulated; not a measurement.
{"material": "amorphous Sc₀.₇Si₀.₃O₁.₄₁N₀.₁₆ on GaN", "family": "amorphous insulators on GaN and silicon carbide", "design": {"channel": "GaN", "host": "Sc", "guest": "Si", "share": 0.3, "nitrogen": 0.1}, "what": "one cell of amorphous Sc₀.₇Si₀.₃O₁.₄₁N₀.₁₆", "formula": "Sc31N7O62Si13", "method": "Quenched from the melt with the learned potential PET-MAD, which also gave the vibrations, and relaxed with its cell in r²SCAN (our DFT code). The gap with vibrations is from one snapshot, so its difference from the gap at rest is noisy. A gap is at Γ. It passes over one filled level for every 20 anions, and up to as many empty ones that are spread over fewer than ten atoms. The number of empty levels that are passed over is 1 in r²SCAN, 0 in HSE06, and in dielectric-dependent PBE0 0 at rest and 0 in the snapshot. So those four gaps may not all end on the same level. With no empty level passed over in each, and the same filled ones, the gaps would be 3.93, 5.07, 5.97 and 5.96 eV. Our DFT code is version 0.2.0, and VASP is version 6.6.1, in our patched build r10. PET-MAD gives forces in two ways, as the gradient of its energy and by a quicker direct prediction, which needn't agree with it. This cell was quenched with the gradient, and the glasses in the method's own check against measurements with the direct forces. The optical permittivity is from r²SCAN in VASP.", "check_against_measurements": {"summary": "Barriers for holes were compared with 18 photoemission values from three groups, mostly of simple oxides on GaN. A change of insulator within one group's values was 0.63 eV off, against 1.03 eV for predicting no change, but among the metal oxides alone it was hardly better than predicting no change. Barriers for electrons failed the same check (1.6 eV off, no better than no change), and oxynitrides, the interface's own dipole and the other properties are unchecked.", "properties": {"barrier for holes": {"bar": "missed, with an error in a change of 0.63 eV, where 0.5 was allowed and predicting no change gives 1.03", "least_change_taken_as_resolved": "0.65 eV"}}, "failed": {"barrier for electrons": "an error in a change of 1.63 eV, against a bar of 0.50 and 1.60 for predicting no change"}}, "known_limit": "Against 12 measured cases on GaN and SiC, ten of this method's conduction edges were within about 0.8 eV, as often high as low. MgO's was about 3 eV too low, and that of an oxide of Al and Ti 1.5 eV too high. So a change in the barrier for electrons between insulators was no better than predicting none.", "caveats": ["By our own rule, a cell is partly crystallised if its cations' strongest Bragg peak is over half a perfect crystal's. Glassy ones have 0.15 to 0.4 of it, and some lie between.", "The hybrid's gaps of these glasses can miss those of real films by about 2 eV either way. Silica's is 9.9 eV against a measured 8.9 (Afanas'ev and Stesmans, 2000), and MgO's barriers on GaN are 2.3 eV for holes and 0.1 for electrons, against a measured 1.2 and 2.8 (Supardan and colleagues, 2019)."], "quench_ps": 14.1, "partly_crystallised": false, "density_g_cm3": 3.342, "optical_permittivity_zz": 3.785, "gap_ev": {"r2scan": 4.005, "hse06": 5.074, "dielectric_dependent_pbe0": 5.974, "dielectric_dependent_pbe0_with_vibrations": 5.96}, "cations": {"Sc": {"anions_around": 5.774, "median_bond_angstrom": 2.12}, "Si": {"anions_around": 4.0, "median_bond_angstrom": 1.637}}, "largest_force_left_ev_angstrom": 0.012, "structure_from_learned_potential": {"lattice_angstrom": [[11.248, 0.0, 0.0], [0.0, 11.248, 0.0], [0.0, 0.0, 11.248]], "sites_fractional": [["O", 0.849, 0.944, 0.9773], ["O", 0.4543, 0.9525, 0.3249], ["O", 0.9566, 0.9572, 0.6923], ["Sc", 0.987, 0.1365, 0.3656], ["O", 0.1613, 0.2702, 0.0803], ["Si", 0.0994, 0.8362, 0.2774], ["Sc", 0.4727, 0.1625, 0.8904], ["O", 0.4726, 0.8209, 0.5245], ["Si", 0.3127, 0.9746, 0.3286], ["Si", 0.085, 0.5131, 0.7193], ["O", 0.3899, 0.7785, 0.803], ["O", 0.7347, 0.3456, 0.7091], ["N", 0.7172, 0.4791, 0.921], ["O", 0.6609, 0.9386, 0.434], ["O", 0.4507, 0.515, 0.6971], ["Si", 0.3492, 0.5893, 0.1074], ["Sc", 0.3347, 0.3507, 0.7278], ["Si", 0.6303, 0.1783, 0.136], ["O", 0.5965, 0.2413, 0.5017], ["Sc", 0.9903, 0.9282, 0.8768], ["O", 0.2416, 0.4984, 0.0578], ["Sc", 0.0462, 0.263, 0.8996], ["Sc", 0.1237, 0.6391, 0.4768], ["Sc", 0.674, 0.9902, 0.9652], ["O", 0.9079, 0.2083, 0.8099], ["O", 0.9705, 0.4634, 0.7964], ["O", 0.7297, 0.0775, 0.1218], ["O", 0.8319, 0.6844, 0.3673], ["Sc", 0.6394, 0.1923, 0.6702], ["O", 0.5109, 0.0603, 0.6527], ["N", 0.3157, 0.1673, 0.7921], ["O", 0.0354, 0.9054, 0.3896], ["Sc", 0.8956, 0.6386, 0.2], ["O", 0.9743, 0.3138, 0.5794], ["N", 0.2357, 0.9627, 0.7071], ["O", 0.1787, 0.4227, 0.6614], ["Si", 0.6612, 0.7706, 0.1733], ["O", 0.088, 0.2808, 0.3387], ["Sc", 0.6379, 0.482, 0.0856], ["N", 0.8377, 0.2474, 0.329], ["O", 0.2659, 0.6859, 0.5712], ["Sc", 0.1271, 0.9566, 0.5535], ["N", 0.0996, 0.0787, 0.9077], ["O", 0.1314, 0.8197, 0.8938], ["O", 0.3043, 0.7144, 0.0499], ["Sc", 0.862, 0.4393, 0.6179], ["Sc", 0.5282, 0.3435, 0.3828], ["Sc", 0.6106, 0.4612, 0.7703], ["Sc", 0.3448, 0.104, 0.6163], ["N", 0.7095, 0.6303, 0.1651], ["O", 0.7772, 0.1153, 0.5763], ["O", 0.1521, 0.6108, 0.8023], ["Sc", 0.1451, 0.3206, 0.5042], ["O", 0.0678, 0.1185, 0.5317], ["Sc", 0.8242, 0.859, 0.3977], ["Sc", 0.3905, 0.2107, 0.1826], ["O", 0.6639, 0.4273, 0.2855], ["O", 0.0638, 0.7854, 0.6022], ["O", 0.5131, 0.304, 0.7817], ["Si", 0.3326, 0.4811, 0.3433], ["O", 0.3818, 0.2967, 0.0205], ["O", 0.7866, 0.8421, 0.206], ["O", 0.3017, 0.9946, 0.9657], ["O", 0.5847, 0.8379, 0.0705], ["Sc", 0.1332, 0.6673, 0.9746], ["Sc", 0.8813, 0.9892, 0.1534], ["O", 0.6442, 0.7906, 0.7284], ["O", 0.2094, 0.4888, 0.4205], ["O", 0.2427, 0.8525, 0.2949], ["O", 0.6691, 0.1432, 0.8654], ["O", 0.5201, 0.9622, 0.8752], ["Si", 0.7125, 0.7042, 0.6401], ["O", 0.0605, 0.8955, 0.1499], ["Sc", 0.7766, 0.294, 0.9101], ["O", 0.9264, 0.3144, 0.0166], ["Si", 0.2533, 0.3594, 0.0093], ["O", 0.007, 0.1199, 0.1769], ["O", 0.5172, 0.118, 0.0668], ["Si", 0.2349, 0.048, 0.8383], ["O", 0.3305, 0.5926, 0.2499], ["O", 0.9664, 0.6322, 0.0274], ["O", 0.2037, 0.3674, 0.8759], ["Si", 0.8039, 0.3898, 0.3317], ["Sc", 0.6791, 0.6001, 0.3653], ["O", 0.2807, 0.071, 0.2244], ["O", 0.7628, 0.5864, 0.7069], ["Sc", 0.414, 0.8493, 0.9675], ["O", 0.8496, 0.0208, 0.335], ["Sc", 0.502, 0.8906, 0.7091], ["O", 0.3125, 0.2696, 0.5642], ["O", 0.0665, 0.6967, 0.293], ["O", 0.6706, 0.2991, 0.0726], ["O", 0.5839, 0.7636, 0.3075], ["O", 0.915, 0.7556, 0.7974], ["Sc", 0.7115, 0.1275, 0.4085], ["Sc", 0.2259, 0.7729, 0.7351], ["Sc", 0.9978, 0.3077, 0.1821], ["Sc", 0.9294, 0.1513, 0.6483], ["O", 0.0151, 0.5616, 0.5979], ["Sc", 0.4371, 0.63, 0.5687], ["O", 0.2755, 0.015, 0.4606], ["N", 0.3699, 0.3475, 0.2894], ["Si", 0.5394, 0.8678, 0.406], ["O", 0.4755, 0.5456, 0.0639], ["O", 0.8982, 0.4607, 0.242], ["O", 0.4529, 0.5151, 0.4279], ["Si", 0.9387, 0.8134, 0.6697], ["Sc", 0.858, 0.5864, 0.8804], ["O", 0.8252, 0.7856, 0.5819], ["O", 0.7899, 0.4642, 0.4565], ["Sc", 0.1528, 0.059, 0.0854], ["O", 0.6296, 0.6525, 0.5342], ["O", 0.5721, 0.195, 0.2685]]}, "structure_after_r2scan": {"lattice_angstrom": [[11.092, -0.033, 0.189], [-0.033, 11.48, 0.017], [0.189, 0.017, 11.118]], "sites_fractional": [["O", 0.8415, 0.9667, 0.9969], ["O", 0.4676, 0.9514, 0.3176], ["O", 0.9264, 0.9533, 0.7224], ["Sc", 0.9808, 0.1663, 0.3891], ["O", 0.1681, 0.2753, 0.0799], ["Si", 0.1152, 0.8251, 0.2475], ["Sc", 0.4687, 0.1565, 0.886], ["O", 0.4723, 0.8239, 0.5263], ["Si", 0.3244, 0.9761, 0.3135], ["Si", 0.0922, 0.5119, 0.7199], ["O", 0.3855, 0.7901, 0.8025], ["O", 0.7373, 0.3416, 0.7062], ["N", 0.7173, 0.4683, 0.9206], ["O", 0.6675, 0.9338, 0.4362], ["O", 0.4518, 0.5128, 0.6983], ["Si", 0.3589, 0.5913, 0.0958], ["Sc", 0.3407, 0.3524, 0.7226], ["Si", 0.6173, 0.183, 0.1493], ["O", 0.5944, 0.2298, 0.5002], ["Sc", 0.9835, 0.9296, 0.8973], ["O", 0.2458, 0.5008, 0.0593], ["Sc", 0.051, 0.265, 0.8894], ["Sc", 0.1127, 0.6629, 0.4908], ["Sc", 0.6636, 0.9996, 0.9873], ["O", 0.9129, 0.2153, 0.8004], ["O", 0.9762, 0.4481, 0.7898], ["O", 0.7103, 0.0778, 0.1684], ["O", 0.8481, 0.6759, 0.3632], ["Sc", 0.6424, 0.1916, 0.6719], ["O", 0.5082, 0.0621, 0.6625], ["N", 0.3061, 0.1725, 0.782], ["O", 0.0629, 0.8216, 0.3894], ["Sc", 0.899, 0.6273, 0.1882], ["O", 0.9906, 0.2908, 0.555], ["N", 0.2301, 0.9651, 0.705], ["O", 0.1888, 0.4281, 0.6513], ["Si", 0.6662, 0.7716, 0.1755], ["O", 0.0917, 0.2928, 0.3323], ["Sc", 0.6417, 0.4778, 0.0902], ["N", 0.8247, 0.2454, 0.3291], ["O", 0.2602, 0.7003, 0.5779], ["Sc", 0.1438, 0.9354, 0.5435], ["N", 0.0938, 0.08, 0.9107], ["O", 0.1215, 0.8159, 0.91], ["O", 0.315, 0.7113, 0.0359], ["Sc", 0.8762, 0.4187, 0.6134], ["Sc", 0.4971, 0.3396, 0.4088], ["Sc", 0.6122, 0.4561, 0.7707], ["Sc", 0.347, 0.1067, 0.6094], ["N", 0.7111, 0.6321, 0.1622], ["O", 0.7822, 0.1174, 0.5743], ["O", 0.1476, 0.6105, 0.8065], ["Sc", 0.1698, 0.3485, 0.4797], ["O", 0.055, 0.0736, 0.5253], ["Sc", 0.8323, 0.8484, 0.398], ["Sc", 0.3725, 0.2346, 0.1849], ["O", 0.6487, 0.4271, 0.2995], ["O", 0.0544, 0.7911, 0.6275], ["O", 0.512, 0.3, 0.7763], ["Si", 0.3299, 0.5048, 0.3405], ["O", 0.3874, 0.3053, 0.015], ["O", 0.79, 0.8445, 0.2126], ["O", 0.3061, 0.005, 0.9559], ["O", 0.5877, 0.8412, 0.0775], ["Sc", 0.1277, 0.6645, 0.9938], ["Sc", 0.8786, 0.0052, 0.1731], ["O", 0.6307, 0.7688, 0.7302], ["O", 0.198, 0.5218, 0.4101], ["O", 0.2582, 0.8586, 0.2642], ["O", 0.6671, 0.1459, 0.8672], ["O", 0.5302, 0.9587, 0.8777], ["Si", 0.7102, 0.6914, 0.6407], ["O", 0.0603, 0.9243, 0.1595], ["Sc", 0.7773, 0.2904, 0.9098], ["O", 0.93, 0.3104, 0.0109], ["Si", 0.2576, 0.3672, 0.0047], ["O", 0.0034, 0.1355, 0.1832], ["O", 0.5175, 0.1201, 0.0642], ["Si", 0.2292, 0.0517, 0.8339], ["O", 0.3485, 0.6066, 0.2406], ["O", 0.9607, 0.6029, 0.0153], ["O", 0.2094, 0.3758, 0.8712], ["Si", 0.7892, 0.3845, 0.3345], ["Sc", 0.6855, 0.5968, 0.3653], ["O", 0.2884, 0.0789, 0.2202], ["O", 0.763, 0.5742, 0.7008], ["Sc", 0.4116, 0.8557, 0.9683], ["O", 0.8792, 0.0116, 0.3577], ["Sc", 0.5074, 0.8905, 0.7099], ["O", 0.3356, 0.2772, 0.546], ["O", 0.0844, 0.701, 0.1872], ["O", 0.6753, 0.295, 0.0827], ["O", 0.5892, 0.7599, 0.313], ["O", 0.8953, 0.7499, 0.8147], ["Sc", 0.7095, 0.1182, 0.4096], ["Sc", 0.2161, 0.7773, 0.7493], ["Sc", 0.9915, 0.3104, 0.1777], ["Sc", 0.9345, 0.1274, 0.6537], ["O", 0.0168, 0.5589, 0.6015], ["Sc", 0.4348, 0.637, 0.5781], ["O", 0.2845, 0.0105, 0.4498], ["N", 0.347, 0.3656, 0.2992], ["Si", 0.5441, 0.8665, 0.4054], ["O", 0.4832, 0.5398, 0.0487], ["O", 0.8815, 0.4539, 0.2347], ["O", 0.4403, 0.5242, 0.4365], ["Si", 0.922, 0.8152, 0.69], ["Sc", 0.8592, 0.5746, 0.8725], ["O", 0.823, 0.7798, 0.5882], ["O", 0.7938, 0.4587, 0.4597], ["Sc", 0.1498, 0.0745, 0.0904], ["O", 0.6287, 0.6491, 0.5312], ["O", 0.5363, 0.2127, 0.2706]]}, "run_times": ["r²SCAN and HSE06 on the channel's crystal in our DFT code (4 atoms): 11 s on 16 vCPUs (Intel Xeon).", "melt and quench of the insulator on the channel with PET-MAD, 10 runs (295 atoms): 1,313 to 1,963 s each on 16 vCPUs (AMD EPYC).", "r²SCAN relaxation of the stack in our DFT code, 10 runs (385 atoms): 329 to 1,426 s each on 16 vCPUs (AMD EPYC, Intel Xeon).", "melt, quench and vibrations of the glass with PET-MAD, on its energy's gradient, 6 runs (113 atoms): 3,252 to 3,648 s each on 4 vCPUs (AMD EPYC).", "r²SCAN relaxation of the glass in our DFT code, 6 runs (113 atoms): 219 to 878 s each on 16 vCPUs (AMD EPYC, Intel Xeon).", "levels of the glass in our DFT code, once with HSE06 and twice with dielectric-dependent PBE0, 6 runs (113 atoms): 248 to 478 s each on 16 vCPUs (AMD EPYC, Intel Xeon)."]}